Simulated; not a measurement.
{"formula": "LaZnPO", "space_group": "R-3m", "property": "band gap under pressure", "method": {"name": "r²SCAN, from cells of slightly less and more volume with the shape and atoms relaxed, at 0 K", "program": "dft", "known_error": "In our tests of r²SCAN on nine mostly stiff crystals without moments, the gap's dE/d ln V was on average 1.0 eV from the measured one and its dE/dP 7 meV per GPa, though a soft crystal's error per GPa can be many times that."}, "notes": ["The remaining notes are on the crystal's structure and ground state.", "The gap in r²SCAN is typically 20 to 30% too narrow, by our tests."], "values": {"gap_slope_with_pressure_meV_per_GPa": 23.7, "gap_slope_with_log_volume_eV": -2.34, "least_direct_gap_slope_with_log_volume_eV": -2.34, "hydrostatic_bulk_modulus_GPa": 98.6}, "structure": {"cell": {"a": 4.029, "c": 31.559}, "sites": [["La", "6c", 0, 0, 0.1179], ["Zn", "6c", 0, 0, 0.3042], ["P", "6c", 0, 0, 0.3842], ["O", "6c", 0, 0, 0.1948]], "relaxed_in": "r²SCAN", "starting_structure": "a calculated one from the Alexandria database"}, "ground_state": {"method": "r²SCAN", "program": "dft", "energy_above_hull_meV_per_atom": 0, "band_gap_eV": 1.45, "magnetic_order": "none"}, "notes_on_the_results": {"notes": ["With 2% less and more volume (steps of 0.02 in ln V), and the shape and atoms relaxed, the pressure changes by +2.06 and −1.88 GPa, which is a bulk modulus of 98.6 GPa. Each 1% of volume changes a by 0.32% and c by 0.37%.", "The r²SCAN gap changes by +47 meV when squeezed and by −46 meV when stretched, so dE/d ln V is −2.34 eV and dE/dP is 23.7 meV per GPa.", "The gap stays direct, so the least direct gap has nearly the same slope."]}, "run_times": {"this_property": ["r²SCAN relaxation in a fixed cell, 5 runs (8 atoms, 338 k-points): from 7 s (4 steps) to 12 s (3 steps) on 16 vCPUs, summing to 43 s.", "r²SCAN single point with band energies, 3 runs (8 atoms, 100 k-points): from 7 s (bands at 41 k-points) to 7 s (bands at 30 k-points) on 4 vCPUs (AMD EPYC), summing to 21 s.", "Together these used 13 vCPU-minutes."]}}